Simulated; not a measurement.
{"formula": "C15H21Br3", "space_group": "R3", "property": "spin–orbit splittings at the band edges", "method": {"name": "r²SCAN with spin–orbit coupling", "program": "dft", "known_error": "In our tests on 11 semiconductors with no atom heavier than tellurium, r²SCAN's split-off energies were typically 5% under the measured ones (in Carrier and Wei, arXiv:cond-mat/0403409), while its gaps are usually too narrow, and its spin splittings have had only one test against measurement (Sakano et al., arXiv:1205.3005)."}, "notes": ["The bands, and so the gap, were made self-consistent with spin–orbit coupling, with no atom moved.", "Coordinates of k are in the reciprocal axes of the conventional cell.", "The remaining notes are on the crystal's structure and ground state.", "In a crystal of molecules, the gap in r²SCAN+rVV10 was typically 35 to 45% narrower than by G₀W₀ in our tests."], "structure": {"cell": {"a": 16.324, "c": 5.176}, "sites": [["C", "9b", 0.0174, 0.0931, 0], ["C", "9b", 0.0357, 0.1917, 0.01], ["C", "9b", 0.0937, 0.0761, 0.9968], ["C", "9b", 0.1402, 0.7071, 0.9291], ["C", "9b", 0.1756, 0.7026, 0.658], ["H", "9b", 0.0194, 0.8041, 0.8781], ["H", "9b", 0.024, 0.8113, 0.3721], ["H", "9b", 0.103, 0.2415, 0.0961], ["H", "9b", 0.0783, 0.716, 0.9174], ["H", "9b", 0.1342, 0.4472, 0.7654], ["H", "9b", 0.195, 0.7662, 0.0394], ["H", "9b", 0.1957, 0.7685, 0.5556], ["Br", "9b", 0.0442, 0.2459, 0.6561]], "relaxed_in": "r²SCAN+rVV10", "starting_structure": "a measured one from the Crystallography Open Database"}, "values": {"r²SCAN_gap_without_the_coupling_eV": 3.73, "r²SCAN_gap_with_the_coupling_eV": 3.72, "valence_top_at": "near k = (0.54, 0.06, 0.48)", "conduction_bottom_at": "zone-boundary point k = (0, 1, 0.5)", "valence_spin_splitting_meV": 5, "valence_spin_splitting_coefficient_α_eV_Å": 0.07, "conduction_spin_splitting_meV": 0, "conduction_spin_splitting_coefficient_α_eV_Å": 0.1}, "ground_state": {"method": "r²SCAN+rVV10", "program": "dft", "energy_above_hull_meV_per_atom": 76, "magnetic_order": "none"}, "notes_on_the_results": {"notes": ["Without the coupling, neither edge is a threefold level that lies clear of the other bands, so no split-off energy is given.", "Spins at the valence edge: the band's two branches lie 4.7 meV apart. The edge lies 0.048 Å⁻¹ from the zone-boundary point k = (0.5, 0, 0.5), where time reversal makes them meet, and under 1 meV higher than the band there. Near that point they part by 2αk, with a linear coefficient α of 0.07 eV Å roughly along [0 1 −1], under 0.05 roughly along [0 0 1], and next to nothing at right angles to both. The spins mix Rashba's pattern with a radial one. Their component along any one axis makes up at most 76% of their squared length, with each direction of k weighted by its splitting squared. The points that are equivalent to it, or nearly, have other axes, and over them all the share is 38%. Rashba's pattern makes up 44% of the spins' squared length, with the same weights.", "Spins at the conduction edge: the band's two branches lie within 1 meV of each other. Near the zone-boundary point k = (0, 1, 0.5) they part by 2αk, with a linear coefficient α of 0.10 eV Å along [0 0 1] and next to nothing across it. The spins keep mostly to one axis, along [0 0 1]. Their component along it makes up 100% of their squared length, with each direction of k weighted by its splitting squared. Rashba's pattern makes up 0% of the spins' squared length, with the same weights.", "The remaining notes are on the crystal's structure and ground state.", "Its volume ends 6% smaller than in the measured structure from which it began. The calculation leaves out thermal and zero-point expansion."]}, "run_times": {"this_property": ["r²SCAN single point (39 atoms, 28 k-points): 14 s on 4 vCPUs (AMD EPYC).", "r²SCAN single point (39 atoms, 112 k-points): 11 s on 16 vCPUs (AMD EPYC).", "r²SCAN single point with band energies, 2 runs (39 atoms, 28 k-points): 8 s (bands at 13 k-points) and 12 s (bands at 28 k-points) on 16 vCPUs (AMD EPYC).", "r²SCAN+SOC single point with band energies (39 atoms, 28 k-points, with a search for the band edges over many further k-points): 50 s on 16 vCPUs (AMD EPYC).", "Together these used 23 vCPU-minutes."]}}